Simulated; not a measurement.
{"step": "N2H4* → NH2NH* + H*", "covered_by": "chd*, 3 in the cell, or 1.9 a nm²", "abbreviations": {"chd": "1,3-cyclohexadiene, C6H8"}, "face": "Ru(0001)", "about": "Part of a network of reactions for the thermal atomic layer deposition of Ru on itself. The slab was cut from the crystal at rev-vdW-DF2's lattice (a = 2.711, c = 4.276 Å), and is 6.4 Å thick, with its lowest 50% of atoms held. In rev-vdW-DF2's tests of this slab with Cl, CO and an adatom, a finer k-mesh than the energies' moved an energy of adsorption by up to 0.01 eV (0.5%), a wider cell (where the site was the same) by 0.01 eV (0.6%), and more held layers by 0.07 eV (3.3%), where the percentages are of those energies' mean size.", "method": "Plane-wave PAW DFT in our DFT code. rev-vdW-DF2 made the structures and vibrations, from starts that learned potentials proposed, and r²SCAN+rVV10, optB88-vdW and RPBE are single points on those structures. optB88-vdW is close kin to rev-vdW-DF2, so their agreement shows little. RPBE has no dispersion, so it binds large fragments too weakly, to the slab and to each other. A star marks what is adsorbed. Energies are electronic, with no zero-point energy unless they say so. PET-MAD ran with D3 dispersion. The slab is Ru100, with its lowest 50 atoms held, in a cell of 1.59 nm² by 22.5 Å, with a dipole correction. Its k-mesh is 2×2 shifted for structures and 3×3 shifted for energies, which are extrapolated from a Gaussian smearing of 0.2 eV. Each energy had a search for lower electronic states. rev-vdW-DF2's also tested for a magnet, and the other methods have spin only where it found one. In a bond or a structure the slab's atoms are marked (s) and the layer's (l), and z is from the slab's highest atom under the layer alone. Atoms count as bonded within 1.22 times the sum of their covalent radii plus 0.1 Å, and hollows of different stacking aren't told apart. Wavenumbers are with the slab held still, so by the reduced mass the stretch of a bond to one of its atoms is too low, by up to about half where that atom is much the lighter. The layer is held still too, so the stretch of a heavy atom's bond to one of its light atoms can be several times too low. The layer's copies are spectators, and whatever the equation names is added to them. Every structure has that same count, which stay whole on the slab but are arranged anew, and its energy is taken against the layer alone, as its own search arranged it, which needn't be the lowest way. What is added can squeeze the spectators into the rest of a small cell, which can cost more than on a wide face at this coverage. Only a metal atom that is added, bare or in a complex, may bond to spectators, and not if one of its ligands is their like. Any other bond to one counts as another species, and so as another step. Whether such a layer would form, or last at a process's temperature, isn't tested here. Each reactant and product is at its lowest found, in a cell of its own with the whole layer.", "the_layer_alone_in_rev-vdW-DF2": {"copies_by_their_bonds": {"C to 1 Ru (×3); C to 2 Ru; H to 1 Ru": 3}}, "search": "The learned potential PET-MAD began 18 scans and 40 guesses with the bonds half made, tried tops in 64 further arrangements of the spectators, and refined the lowest. DFT tried 3 of its lowest paths, and a lower one may exist. Moves between sites, of the spectators too, are taken to be faster than the step.", "known_errors": ["Against 15 barriers of small molecules on Ru, Rh, Ir and NiAl, derived from measurements (three are those of functionals that match molecular beams, one of them RPBE), the mean absolute error was 0.41 eV (46% of the mean size) in rev-vdW-DF2, 0.50 (55%) in r²SCAN+rVV10, 0.35 (39%) in optB88-vdW and 0.16 (18%) in RPBE. On average rev-vdW-DF2 put the 7 from the gas 0.56 eV (77%) too low, the 5 splittings on the surface 0.29 eV (31%) too low and the 3 recombinations 0.28 eV (22%) too high. In rev-vdW-DF2, 29 differences between them of over 0.2 eV (0.87 on average) were 58% off, and 86% had the right sign. So rev-vdW-DF2 missed our pass mark (0.2 eV and 25%, with differences under 50% off and 85% right in sign). RPBE met it. Trends between faces are barely tested. No measured case had a halogen, a precursor or a large ligand, or was on Mo or a silicide.", "That check is of clean faces. Among spectators only two values were checked, water's binding among O on Ru and CO's barrier to burning among O on Rh (with 0.44 of a layer, against the measured 0.5), and the mean absolute error was 0.18 eV (20% of the mean size) in rev-vdW-DF2, 0.33 (37%) in r²SCAN+rVV10, 0.18 (21%) in optB88-vdW and 0.27 (30%) in RPBE. These are too few for a pass.", "A lower arrangement may exist. A fragment that is no step's reactant has seldom had such a start.", "Of 161 random states and tops on covered faces, a search twice as long from another seed found one lower by over 0.1 eV for 29 (18%), by 1.12 eV at most, and only a higher one for 25. It found one for 1 of the 2 that had none.", "In 14 random cases with no spin in the narrower cells, VASP's r²SCAN+rVV10 gave the saddles' heights over their two ends within 0.008 eV of this program's on average (1.0% of their mean size), and 0.04 eV at worst."], "outcome": "The top is a saddle that was converged on DFT's forces, with a negative curvature along its mode. DFT relaxations from its two sides gave the structures before and after it. Those could stop at 0.05 eV/Å, so either may be a shelf and no true minimum.", "top_above_the_reactants_eV": {"covered": {"rev-vdW-DF2": 0.75, "r²SCAN+rVV10": 0.8, "optB88-vdW": 0.79, "RPBE": 0.79, "range": "0.05 eV, 6% of their mean size (0.05 eV without RPBE)"}, "clean": {"rev-vdW-DF2": 0.86, "r²SCAN+rVV10": 0.93, "optB88-vdW": 0.9, "RPBE": 0.92}}, "top_above_the_free_molecule_eV": {"covered": {"rev-vdW-DF2": -0.5, "r²SCAN+rVV10": -0.44, "optB88-vdW": -0.5, "RPBE": 0.58, "range": "1.08 eV, 214% of their mean size (0.06 eV without RPBE)", "signs": "differ, but only by RPBE's"}, "clean": {"rev-vdW-DF2": -0.87, "r²SCAN+rVV10": -0.98, "optB88-vdW": -0.78, "RPBE": 0.13}}, "top_above_the_products_eV": {"covered": {"rev-vdW-DF2": 1.6, "r²SCAN+rVV10": 1.85, "optB88-vdW": 1.49, "RPBE": 1.57, "range": "0.36 eV, 22% of their mean size (0.36 eV without RPBE)"}, "clean": {"rev-vdW-DF2": 1.6, "r²SCAN+rVV10": 1.74, "optB88-vdW": 1.58, "RPBE": 1.53}}, "reaction_energy_eV": {"covered": {"rev-vdW-DF2": -0.85, "r²SCAN+rVV10": -1.05, "optB88-vdW": -0.7, "RPBE": -0.78, "range": "0.35 eV, 41% of their mean size (0.35 eV without RPBE)", "signs": "agree"}, "clean": {"rev-vdW-DF2": -0.74, "r²SCAN+rVV10": -0.81, "optB88-vdW": -0.68, "RPBE": -0.61}}, "rise_of_the_top_from_the_clean_face_eV": {"rev-vdW-DF2": 0.37, "r²SCAN+rVV10": 0.55, "optB88-vdW": 0.28, "RPBE": 0.45, "range": "0.27 eV, 65% of their mean size (0.27 eV without RPBE)", "signs": "agree"}, "rates": {"about": "By transition-state theory, at kT/h over the highest in free energy of the top and the two sides, with no tunnelling, diffusion or count of equivalent paths. Where two fragments meet, a constant is per site, and is to be multiplied by both coverages. The adsorbate's atoms vibrate harmonically on a rigid slab, with imaginary modes and those under 50 cm⁻¹ raised to that, which understates the entropy of what is loosely bound. They leave out the layer's own vibrations and the entropy of its arrangements.", "°C": [200, 300, 400], "forward": {"rev-vdW-DF2_zero_point_change_to_the_top_eV": -0.27, "rev-vdW-DF2_prefactor_over_the_top_at_300_°C_per_s": "1.3e+13", "log10_rate_constant_per_s": {"rev-vdW-DF2": [7.9, 8.9, 9.6], "r²SCAN+rVV10": [7.4, 8.5, 9.2], "optB88-vdW": [7.4, 8.5, 9.3], "RPBE": [7.5, 8.6, 9.3], "range": [0.5, 0.4, 0.4], "range_without_RPBE": [0.5, 0.4, 0.4]}}, "backward": {"rev-vdW-DF2_zero_point_change_to_the_top_eV": -0.12, "rev-vdW-DF2_prefactor_over_the_top_at_300_°C_per_s": "5.3e+13", "log10_rate_constant_per_s": {"rev-vdW-DF2": [-2.1, 0.7, 2.8], "r²SCAN+rVV10": [-4.8, -1.5, 0.9], "optB88-vdW": [-1.0, 1.7, 3.6], "RPBE": [-1.9, 1.0, 3.0], "range": [3.8, 3.2, 2.7], "range_without_RPBE": [3.8, 3.2, 2.7]}}, "from_the_gas": {"about": "Of an ideal gas that is trapped at every collision, and then either leaves or takes this step, on 15 sites a nm². It assumes a free way to where the path begins, which may be a ready hole in the layer, so the real chance may be orders of magnitude lower.", "collisions_per_site_and_s_at_10_Pa": [14000.0, 13000.0, 12000.0], "log10_chance_per_collision_if_the_way_in_is_free": {"rev-vdW-DF2": [0.0, 0.0, 0.0], "r²SCAN+rVV10": [0.0, 0.0, 0.0], "optB88-vdW": [0.0, 0.0, 0.0], "RPBE": [-8.2, -7.3, -6.7], "range": [8.2, 7.3, 6.7], "range_without_RPBE": [0.0, 0.0, 0.0]}}}, "in_rev-vdW-DF2": {"apart": {"N2H4*": "N to 1 Ru (×2)", "H*": "H to 3 Ru", "NH2NH*": "N to 2 Ru; N to 1 Ru"}, "along_the_path": {"before": {"eV_against_the_top_on_the_structures_mesh": -0.76, "parting_N1–H3_Å": 1.03, "bonded": "N to 1 Ru (×2)"}, "top": {"eV_against_the_top_on_the_structures_mesh": 0.0, "parting_N1–H3_Å": 1.51, "bonded": "N to 1 Ru (×2); H to 1 Ru"}, "after": {"eV_against_the_top_on_the_structures_mesh": -1.5, "parting_N1–H3_Å": 2.88, "bonded": "N to 2 Ru; H to 3 Ru; N to 1 Ru"}}, "at_the_top": {"bonds_to_the_slab_Å": {"N1–Ru(s)": [2.1], "H3–Ru(s)": [1.88], "N4–Ru(s)": [2.2]}, "own_bonds_Å": {"N1–H2": 1.03, "N1–N4": 1.44, "N4–H5": 1.03, "N4–H6": 1.03}, "bader_charge_e": -0.22, "bader_charges_e": {"N1": -0.67, "H2": 0.35, "H3": 0.05, "N4": -0.68, "H5": 0.36, "H6": 0.37}, "work_function_eV": {"the_layer_alone": 3.68, "with_it": 3.62}, "wavenumbers_cm-1": "1149i 128 170 218 318 341 381 463 563 874 941 1031 1182 1267 1535 3238 3317 3331", "to_the_nearest_spectators_Å": ["H5–H(l) 2.17", "H2–H(l) 2.38", "H3–H(l) 3.06"], "structure_Å": "N1 0.00 0.00 1.90; H2 -0.08 0.52 2.78; H3 -1.28 -0.46 1.23; N4 0.82 -1.17 2.00; H5 0.34 -1.92 2.52; H6 1.73 -0.96 2.44; Ru(s) -0.10 0.65 -0.10; Ru(s) -1.56 -1.72 -0.14; Ru(s) 1.19 -1.70 -0.10; H(l) 1.06 -3.95 2.24; H(l) 1.08 2.57 2.49; H(l) -3.81 -1.62 2.49"}}, "notes": ["Some of the clean face's values are from a cell of another width."], "doubts": ["The barrier to getting through the layer from the gas has no estimate here, and may be what limits this step."], "run_times": ["a search for a fragment's layers with the learned potential PET-MAD (226 atoms): 4,389 s on 16 vCPUs (AMD EPYC).", "anneals by molecular dynamics, and relaxations with a learned potential, and not DFT (142 atoms): 111 s on one shared H100.", "relaxations with a learned potential, and not DFT (142 atoms): 1 s on one shared H100.", "rev-vdW-DF2 relaxation of a slab in our DFT code, 4 runs (142 atoms): 220 to 379 s each on 16 vCPUs (AMD EPYC).", "rev-vdW-DF2 single point on a slab in our DFT code, with a search for lower electronic states, 4 runs (142 to 148 atoms): 122 to 1,234 s each on 16 vCPUs (AMD EPYC, Intel Xeon).", "a search for a fragment's poses with the learned potential PET-MAD (106 atoms): 143 s on 16 vCPUs (AMD EPYC).", "a search for a step's saddles with the learned potential PET-MAD, 2 runs (106 to 148 atoms): 1,321 to 1,766 s each on 16 vCPUs (AMD EPYC, Intel Xeon).", "a search for a fragment's poses among spectators with the learned potential PET-MAD (148 atoms): 527 s on 16 vCPUs (AMD EPYC).", "rev-vdW-DF2 search for a saddle and its ends in our DFT code, with the learned potential PET-MAD choosing the steps (148 atoms): 3,167 s on 16 vCPUs (Intel Xeon).", "r²SCAN+rVV10 single point on a slab in our DFT code, with a search for lower electronic states, 2 runs (142 to 148 atoms): 384 to 461 s each on 16 vCPUs (AMD EPYC).", "optB88-vdW single point on a slab in our DFT code, with a search for lower electronic states, 2 runs (142 to 148 atoms): 133 to 143 s each on 16 vCPUs (AMD EPYC, Intel Xeon).", "RPBE single point on a slab in our DFT code, with a search for lower electronic states, 2 runs (142 to 148 atoms): 117 to 170 s each on 16 vCPUs (AMD EPYC, Intel Xeon).", "rev-vdW-DF2 force constants of an adsorbate by finite differences in our DFT code (148 atoms): 2,147 s on 16 vCPUs (Intel Xeon)."]}